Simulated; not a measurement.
{"formula": "MnCoZn", "space_group": "I4mm", "property": "relaxed structure and formation energy", "method": {"name": "r²SCAN", "program": "dft", "known_error": "On magnetic metals in our tests, it missed measured formation enthalpies by 0.08 eV per atom and volumes by 2% on average. Its competing phases and elements may have used any of our builds. Put on one zero, their energies agreed within 0.13 meV per atom in nine of ten, but about one magnetic run in fifty ended in another state."}, "notes": ["A learned potential took the relaxation's first steps, and DFT finished it. No distortion of lower symmetry was looked for, except any that an order of spins or orbitals brings, so the crystal may be unstable against one.", "The hull is built from a list of measured and predicted phases of these elements, in the same method. Most of those were relaxed by a learned potential and then loosely by DFT, which in a few left the potential's cell as it was.", "In our tests the cohesive energies of 22 transition metals missed by 0.4 eV per atom on average, and a compound carries its elements' errors in proportion.", "The states at the Fermi level are averaged over about 0.1 eV.", "The formation energy is relative to antiferromagnetic δ-Mn (lower in r²SCAN than its usual form), ferromagnetic fcc Co (lower in r²SCAN than its usual form) and hcp Zn.", "Our list of phases has no other structure of this formula, so none was compared.", "r²SCAN puts the magnetic metals Cr, Fe and Co too low in energy beside many of their compounds, so one that has been made can seem unstable, most of all where that element is among its competing phases. In our tests, the formation energies of CoSb, Co₂P, Zr₂Co, HfCo₂, FeGe, FeSi and Cr₃Si lay about 0.1 to 0.2 eV per atom above measured ones, but those of Pt's alloys with Cr or Fe (CrPt₃, FePt, FePt₃ and Fe₃Pt) lay about as far below.", "r²SCAN can give a metal moments that are too large, or that the real one lacks, and can choose the wrong order.", "r²SCAN's large moments on Mn made several metals' volumes over 5% too large in our tests."], "caution": "Some of these results are doubtful; see the notes after them.", "structure": {"cell": {"a": 2.955, "c": 8.606}, "sites": [["Mn", "2a", 0, 0, 0], ["Co", "2a", 0, 0, 0.3455], ["Zn", "2a", 0, 0, 0.6846]], "relaxed_in": "r²SCAN", "before_relaxation": {"source": "a calculated one from the Alexandria database", "space_group": "I4mm", "cell": {"a": 2.969, "c": 8.516}, "sites": [["Mn", "2a", 0, 0, 0], ["Co", "2a", 0, 0, 0.3509], ["Zn", "2a", 0, 0, 0.6823]]}}, "values": {"formation_energy_eV_per_atom": -0.107, "energy_above_hull_meV_per_atom": 45, "cohesive_energy_eV_per_atom": 3.25, "band_gap_eV": 0.0, "states_at_fermi_level_per_eV_per_atom": 0.45, "unenhanced_sommerfeld_coefficient_mJ_per_K2_per_mol_of_atoms": 1.05, "density_g_per_cm3": 7.92, "volume_Å3_per_atom": 12.52, "magnetic_order": "ferromagnetic", "kind_of_order_is_decided_in_this_method": false, "net_moment_μB_per_formula_unit": 4.76, "dimensions_of_bonding": 3, "is_polar": true, "nearest_neighbours_Å": {"Mn–Co": 2.48, "Co–Zn": 2.51}, "neighbours": {"Mn": "5 Co (4 at 2.48 and 1 at 2.97 Å), 5 Zn (4 at 2.62 and 1 at 2.71 Å) and 4 Mn at 2.95 Å", "Co": "5 Mn (4 at 2.48 and 1 at 2.97 Å), 5 Zn (4 at 2.51 and 1 at 2.92 Å) and 4 Co at 2.95 Å", "Zn": "5 Co (4 at 2.51 and 1 at 2.92 Å), 5 Mn (4 at 2.62 and 1 at 2.71 Å) and 4 Zn at 2.95 Å"}, "lowest_mixture_of_other_formulas": [{"formula": "MnCoZn2", "space_group": "I4/mmm", "share_of_atoms": 0.667, "formation_energy_eV_per_atom": -0.135, "structure_is_from": "Alexandria"}, {"formula": "MnCo2", "space_group": "Cmmm", "share_of_atoms": 0.167, "formation_energy_eV_per_atom": -0.151, "structure_is_from": "our own calculations"}, {"formula": "Mn2Co", "space_group": "I4/mmm", "share_of_atoms": 0.167, "formation_energy_eV_per_atom": -0.227, "structure_is_from": "our own calculations"}], "energy_above_that_mixture_meV_per_atom": 45}, "notes_on_the_results": {"notes": ["The magnetic order is undecided, since the lowest states are too close to rank with confidence."]}, "run_times": {"relaxation_and_ground_state": ["The learned potential PET-OMat, first guess at the structure, which DFT may not use (3 atoms): 8 s on 4 vCPUs (AMD EPYC).", "r²SCAN single point, 12 runs (spin-polarised): from 6 s (3 atoms, 243 k-points) to 22 s (12 atoms, 200 k-points, light settings) on 4 vCPUs (AMD EPYC), summing to 2.5 min.", "r²SCAN single point, 3 runs (spin-polarised): from 9 s (12 atoms, 288 k-points, light settings) to 22 s (6 atoms, 3,136 k-points) on 16 vCPUs (AMD EPYC), summing to 51 s.", "r²SCAN relaxation, 3 runs (spin-polarised): from 17 s (3 atoms, 972 k-points, 6 steps) to 25 s (6 atoms, 486 k-points, 7 steps) on 4 vCPUs (AMD EPYC), summing to 66 s.", "r²SCAN relaxation, 5 runs (spin-polarised): from 11 s (6 atoms, 486 k-points, 7 steps) to 27 s (3 atoms, 6,272 k-points, 6 steps) on 16 vCPUs (AMD EPYC), summing to 90 s.", "r²SCAN single point with band energies (3 atoms, 6,272 k-points, bands at 545 k-points, spin-polarised): 19 s on 16 vCPUs (AMD EPYC).", "Together these used 58 vCPU-minutes."]}}